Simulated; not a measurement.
{"material": "amorphous SiO₂/largely crystalline HfO₂ with an oxide layer of 75% Ce and 25% Ac", "family": "dipole layers between amorphous silica and largely crystalline hafnia", "design": {"dopant": "Ac", "codopant": "Ce", "share": 75}, "added_cations_1e14_per_cm2": {"Ac": 1.81, "Ce": 5.44}, "method": "Learned potentials made this structure. NEP89 quenched the two films, and PET-MAD relaxed them, and then, with every mass set to 25 u, melted the middle of the stack at 5000 K, held it at 3200 K for 4.5 ps, cooled it to 1400 K in 9 ps and then to 100 K, and relaxed it. r²SCAN at 500 eV (PAW, Γ point, dipole correction) then relaxed it for up to 12 steps, towards 0.12 eV/Å. Atoms tagged 0 stayed where the potentials put them, and those tagged 2 moved as one body. The undoped stacks' and crystalline oxides' values were calculated beforehand in the DFT code, with the same PAW files. A threshold shift is the vacuum step of a blank, which is the same stack with a layer of HfO₂, less this stack's.", "check_against_measurements": "This method missed its check: for six elements, differences between mean shifts were 0.32 V off, where 0.25 was allowed and predicting no change gives 0.44. That supports a large change's direction, and not its size. The other quantities are unchecked. No measured shift was compared for Ac. No measured shift was compared for Ce.", "limits": "There is no silicon channel, gate metal or fixed charge, and the layer was put at the interface by hand. The potentials have no explicit long-range electrostatics. PET-MAD's energies favour large dipoles more than r²SCAN's do, so it probably exaggerates differences between layers. The slab's free faces can set its gap. The melt's height is fixed by an assumed volume for each oxide, which the added thickness mostly repeats.", "note": "This is one small glass. Its step scatters from glass to glass by 0.6 to 1.2 V, depending on the layer, so only the mean of many is a prediction. A state's shares are as the DFT code divides it among the atoms, and another division would give other shares.", "zero_of_the_shifts": "The blank only adds HfO₂ to HfO₂, which should shift nothing, yet its vacuum step lies 0.26 ± 0.05 V from that of the stack with no layer, for an unknown cause. So the zero of these shifts is unsure by about that much, and those from the blank were mostly more negative than the measured ones.", "threshold_shift_of_all_cells_V": {"mean": -0.595, "standard_error": 0.069, "cells": 121, "mean_from_the_stack_with_no_layer": -0.328}, "r2SCAN": {"vacuum_step_hafnia_less_silica_eV": 0.133, "slab_gap_eV": 0.676, "highest_filled_state_shares": {"Si": 0.0, "O": 0.96, "Hf": 0.04, "Ce": 0.0, "Ac": 0.0}, "lowest_empty_state_shares": {"Si": 0.0, "O": 0.04, "Hf": 0.0, "Ce": 0.96, "Ac": 0.0}, "threshold_shift_V": -1.641, "largest_force_left_eV_per_angstrom": 0.087, "dopants": {"Ac": {"effective_coordination_number": 5.45, "oxygen_bond_angstrom": 2.483, "share_of_its_oxygens_on_Si": 0.5, "share_of_its_oxygens_on_Hf": 0.67}, "Ce": {"effective_coordination_number": 5.26, "oxygen_bond_angstrom": 2.239, "share_of_its_oxygens_on_Si": 0.27, "share_of_its_oxygens_on_Hf": 0.73}}, "Si_O_Si_bridges": 42, "oxygens_on_one_Si": 12, "O_O_bonds": 0}, "structure_from_the_learned_potentials": {"cell_angstrom": [10.5, 10.5, 30.0], "elements": "Si O O O O O O Si O Si O O Si O Si Si O O O O O O O Si O Si Si Si O Si O O Si O Si O O O Si Si O O O O O O Si Si O O O O O O Si Si O O O O O Si Si O O O O Si O Si O Si O Hf Hf O Hf Hf Hf O O Hf Hf O O Hf Hf O Hf O O O O O O O Hf O Hf Hf O O O Hf O O O O O O Hf O O Hf O O O Hf O O O Hf O O O Hf O Hf O O O O O O O Hf Hf O Hf Hf O O O O O O O O Ce Ce O Ce Ce O O O Ac Ce O O Ac Ce O O O O O", "tags": "00010101010100010110011010101001110000010110100111100011001011001011111012222121222122121121212221111221221122111111122222211221112121211221211111111111111111111111111", "positions_angstrom": [[4.192, 7.309, 6.439], [10.113, 2.678, 7.115], [5.676, 0.878, 5.317], [6.893, 4.347, 12.823], [7.445, 2.252, 6.822], [4.209, 4.755, 12.311], [2.158, 2.069, 6.593], [4.855, 8.773, 11.793], [2.629, 6.923, 6.211], [1.361, 1.537, 12.583], [1.363, 6.406, 8.539], [1.584, 8.341, 10.295], [7.486, 5.762, 8.773], [6.693, 7.176, 8.66], [5.198, 10.013, 6.136], [8.799, 0.197, 9.927], [8.448, 8.192, 6.572], [9.172, 6.315, 13.182], [0.411, 8.37, 12.521], [10.499, 6.681, 6.172], [5.989, 3.708, 5.449], [3.843, 3.48, 10.046], [10.463, 6.34, 10.914], [3.377, 1.341, 7.389], [10.312, 1.953, 12.829], [1.363, 6.176, 6.912], [7.72, 9.283, 12.155], [5.959, 2.256, 6.199], [4.584, 10.101, 12.748], [1.162, 3.162, 7.275], [6.44, 9.789, 7.157], [5.727, 8.914, 14.922], [1.347, 6.725, 10.094], [10.313, 10.332, 10.454], [8.837, 1.728, 7.42], [5.156, 6.067, 6.079], [8.263, 9.516, 8.975], [6.666, 4.734, 7.819], [5.213, 7.354, 9.277], [7.363, 9.044, 15.087], [4.788, 8.552, 5.533], [7.747, 5.128, 10.201], [4.842, 5.96, 10.002], [4.737, 2.256, 7.299], [4.253, 0.493, 15.404], [1.644, 3.34, 8.831], [6.424, 5.077, 6.225], [4.423, 9.769, 14.358], [6.37, 8.431, 12.217], [7.785, 7.568, 15.59], [1.965, 1.955, 14.049], [8.926, 6.031, 8.09], [8.643, 1.626, 9.027], [3.774, 10.405, 6.805], [3.848, 4.948, 10.747], [9.775, 7.284, 12.086], [4.245, 7.67, 8.036], [7.83, 5.786, 5.724], [4.978, 8.707, 10.175], [1.404, 4.589, 6.588], [5.244, 6.071, 14.161], [0.88, 9.417, 11.322], [8.938, 6.659, 6.579], [8.978, 0.225, 6.807], [2.912, 1.854, 17.538], [2.813, 1.052, 8.886], [2.38, 5.692, 10.832], [2.586, 2.456, 9.797], [1.913, 2.308, 11.249], [5.462, 4.626, 13.414], [8.692, 8.243, 11.392], [8.029, 9.513, 7.365], [9.944, 5.619, 16.754], [9.538, 1.465, 24.256], [4.291, 9.299, 23.156], [0.792, 7.86, 24.68], [6.04, 1.464, 24.257], [1.068, 2.674, 18.47], [9.538, 6.715, 24.255], [3.78, 7.675, 17.228], [2.54, 8.182, 22.863], [7.788, 9.302, 23.159], [2.54, 6.711, 24.252], [4.198, 4.096, 20.949], [0.786, 5.419, 24.622], [0.79, 4.048, 23.154], [7.765, 7.673, 19.019], [7.784, 5.421, 24.629], [2.745, 0.2, 20.541], [1.019, 9.591, 20.918], [7.791, 2.614, 24.683], [0.839, 8.123, 17.289], [6.04, 2.934, 22.867], [9.393, 3.988, 14.338], [7.791, 7.863, 24.683], [4.289, 7.86, 24.681], [7.788, 4.051, 23.157], [1.18, 3.311, 16.379], [10.442, 2.415, 15.041], [4.231, 8.112, 19.28], [4.326, 6.608, 20.61], [2.54, 2.932, 22.862], [4.288, 2.61, 24.681], [8.789, 5.716, 15.224], [7.785, 0.172, 24.631], [9.528, 0.212, 22.672], [9.11, 9.212, 18.567], [9.074, 2.416, 16.585], [0.792, 2.61, 24.68], [2.535, 0.207, 22.67], [2.609, 5.427, 20.555], [5.845, 6.709, 18.541], [2.546, 4.37, 18.713], [4.142, 2.942, 19.14], [2.245, 2.118, 20.034], [1.207, 6.509, 14.837], [2.674, 9.563, 18.832], [0.79, 9.298, 23.155], [9.538, 8.186, 22.867], [6.035, 0.211, 22.671], [0.786, 0.169, 24.624], [4.29, 4.049, 23.154], [2.536, 5.457, 22.67], [7.582, 1.331, 18.375], [3.398, 5.272, 15.899], [6.04, 6.712, 24.256], [6.034, 5.46, 22.669], [6.117, 5.53, 20.497], [0.403, 0.786, 18.307], [9.82, 7.103, 19.918], [4.29, 0.169, 24.627], [2.032, 7.012, 19.424], [6.041, 8.185, 22.868], [4.136, 9.306, 20.981], [9.527, 5.461, 22.67], [9.468, 5.167, 20.451], [9.136, 0.449, 17.347], [9.539, 2.936, 22.867], [2.54, 1.462, 24.254], [0.536, 8.539, 19.285], [4.289, 5.418, 24.626], [7.239, 7.265, 20.786], [7.755, 4.313, 21.074], [0.829, 4.573, 21.029], [10.39, 0.444, 15.651], [5.301, 2.579, 17.253], [3.165, 8.768, 14.591], [3.756, 7.686, 12.171], [5.707, 0.476, 17.718], [1.534, 6.055, 17.031], [7.564, 10.161, 16.228], [5.364, 6.501, 16.377], [2.877, 6.614, 13.762], [4.988, 3.398, 14.348], [7.152, 4.992, 16.149], [7.845, 0.176, 11.273], [2.021, 9.998, 16.463], [3.531, 2.86, 15.711], [6.047, 9.123, 18.72], [4.634, 1.091, 19.571], [8.902, 4.03, 11.866], [7.727, 3.618, 17.913], [5.876, 4.06, 19.095], [9.875, 3.656, 19.051], [1.72, 10.485, 12.185], [8.067, 5.628, 18.881], [8.085, 9.556, 13.711]]}, "structure_after_r2SCAN": {"cell_angstrom": [10.5, 10.5, 30.0], "elements": "Si O O O O O O Si O Si O O Si O Si Si O O O O O O O Si O Si Si Si O Si O O Si O Si O O O Si Si O O O O O O Si Si O O O O O O Si Si O O O O O Si Si O O O O Si O Si O Si O Hf Hf O Hf Hf Hf O O Hf Hf O O Hf Hf O Hf O O O O O O O Hf O Hf Hf O O O Hf O O O O O O Hf O O Hf O O O Hf O O O Hf O O O Hf O Hf O O O O O O O Hf Hf O Hf Hf O O O O O O O O Ce Ce O Ce Ce O O O Ac Ce O O Ac Ce O O O O O", "tags": "00010101010100010110011010101001110000010110100111100011001011001011111012222121222122121121212221111221221122111111122222211221112121211221211111111111111111111111111", "positions_angstrom": [[4.192, 7.309, 6.439], [10.113, 2.678, 7.115], [5.676, 0.878, 5.317], [6.94, 4.265, 12.827], [7.445, 2.252, 6.822], [4.264, 4.692, 12.251], [2.158, 2.069, 6.593], [4.872, 8.722, 11.762], [2.629, 6.923, 6.211], [1.384, 1.474, 12.537], [1.363, 6.406, 8.539], [1.594, 8.303, 10.291], [7.486, 5.762, 8.773], [6.693, 7.176, 8.66], [5.198, 10.013, 6.136], [8.802, 0.183, 9.933], [8.448, 8.192, 6.572], [9.215, 6.295, 13.206], [0.385, 8.386, 12.508], [10.499, 6.681, 6.172], [5.989, 3.708, 5.449], [3.872, 3.453, 9.99], [10.514, 6.287, 10.943], [3.377, 1.341, 7.389], [10.327, 1.834, 12.784], [1.363, 6.176, 6.912], [7.744, 9.175, 12.121], [5.959, 2.256, 6.199], [4.616, 10.018, 12.75], [1.162, 3.162, 7.275], [6.44, 9.789, 7.157], [5.741, 8.732, 14.862], [1.374, 6.69, 10.101], [10.326, 10.32, 10.419], [8.837, 1.728, 7.42], [5.156, 6.067, 6.079], [8.263, 9.516, 8.975], [6.666, 4.734, 7.819], [5.213, 7.354, 9.277], [7.364, 8.869, 15.064], [4.788, 8.552, 5.533], [7.747, 5.136, 10.196], [4.863, 5.944, 9.969], [4.737, 2.256, 7.299], [4.287, 0.333, 15.397], [1.644, 3.34, 8.831], [6.424, 5.077, 6.225], [4.459, 9.62, 14.343], [6.385, 8.334, 12.141], [7.798, 7.414, 15.613], [1.983, 1.847, 14.01], [8.926, 6.031, 8.09], [8.643, 1.626, 9.027], [3.774, 10.405, 6.805], [3.886, 4.914, 10.702], [9.796, 7.244, 12.087], [4.245, 7.67, 8.036], [7.83, 5.786, 5.724], [4.968, 8.724, 10.144], [1.404, 4.589, 6.588], [5.269, 5.923, 14.159], [0.881, 9.389, 11.29], [8.938, 6.659, 6.579], [8.978, 0.225, 6.807], [2.906, 1.689, 17.47], [2.813, 1.052, 8.886], [2.418, 5.642, 10.797], [2.596, 2.452, 9.789], [1.928, 2.326, 11.247], [5.491, 4.492, 13.373], [8.708, 8.148, 11.326], [8.029, 9.513, 7.365], [10.031, 5.515, 16.662], [9.527, 1.281, 24.155], [4.279, 9.114, 23.054], [0.78, 7.675, 24.578], [6.028, 1.279, 24.155], [1.055, 2.524, 18.398], [9.527, 6.53, 24.154], [3.746, 7.353, 17.155], [2.529, 7.998, 22.761], [7.776, 9.117, 23.057], [2.528, 6.527, 24.151], [4.183, 3.926, 20.856], [0.774, 5.234, 24.52], [0.778, 3.864, 23.052], [7.791, 7.538, 18.946], [7.773, 5.237, 24.527], [2.729, 0.041, 20.46], [1.018, 9.426, 20.811], [7.779, 2.429, 24.581], [0.867, 7.963, 17.192], [6.028, 2.75, 22.765], [9.449, 3.9, 14.269], [7.779, 7.678, 24.581], [4.277, 7.675, 24.58], [7.776, 3.867, 23.055], [1.17, 3.137, 16.321], [10.41, 2.292, 14.983], [4.199, 7.952, 19.207], [4.316, 6.444, 20.521], [2.528, 2.747, 22.76], [4.276, 2.426, 24.579], [8.822, 5.587, 15.183], [7.773, -0.012, 24.529], [9.516, 0.028, 22.57], [9.117, 9.077, 18.471], [9.025, 2.295, 16.498], [0.78, 2.426, 24.579], [2.523, 0.023, 22.569], [2.602, 5.269, 20.486], [5.871, 6.61, 18.5], [2.532, 4.221, 18.625], [4.125, 2.806, 19.071], [2.231, 1.961, 19.945], [1.344, 6.29, 14.724], [2.697, 9.42, 18.714], [0.778, 9.114, 23.053], [9.526, 8.002, 22.766], [6.023, 0.027, 22.569], [0.774, -0.015, 24.522], [4.278, 3.865, 23.052], [2.524, 5.273, 22.568], [7.579, 1.19, 18.327], [3.472, 4.996, 15.914], [6.028, 6.527, 24.154], [6.022, 5.276, 22.568], [6.123, 5.403, 20.432], [0.396, 0.64, 18.206], [9.837, 6.938, 19.778], [4.278, -0.016, 24.525], [2.038, 6.866, 19.345], [6.029, 8.0, 22.766], [4.12, 9.139, 20.869], [9.515, 5.277, 22.568], [9.466, 5.024, 20.38], [9.112, 0.324, 17.271], [9.527, 2.751, 22.766], [2.528, 1.278, 24.152], [0.532, 8.395, 19.183], [4.277, 5.233, 24.524], [7.287, 7.116, 20.718], [7.737, 4.138, 20.936], [0.819, 4.413, 20.918], [10.33, 0.313, 15.562], [5.294, 2.428, 17.191], [3.191, 8.626, 14.539], [3.783, 7.614, 12.105], [5.687, 0.334, 17.666], [1.629, 5.926, 16.989], [7.538, 10.013, 16.184], [5.402, 6.182, 16.42], [2.998, 6.503, 13.708], [4.97, 3.236, 14.236], [7.2, 4.81, 16.107], [7.863, 0.1, 11.285], [1.968, 9.902, 16.357], [3.53, 2.694, 15.65], [6.017, 8.981, 18.614], [4.634, 0.963, 19.515], [8.946, 3.962, 11.81], [7.727, 3.452, 17.92], [5.795, 4.027, 18.934], [9.854, 3.509, 18.963], [1.781, 10.451, 12.09], [8.06, 5.491, 18.782], [8.106, 9.368, 13.691]]}, "run_times": ["melt and quench of 2 cells with the learned potential PET-MAD, 64 runs (167 atoms): 2,176 to 5,663 s each on 4 vCPUs (AMD EPYC, Intel Xeon).", "r²SCAN relaxation, 126 runs (167 atoms): 623 to 8,731 s each on 16 vCPUs (AMD EPYC, Intel Xeon).", "HSE06 single point, 4 runs (167 atoms): 1,169 to 1,828 s each on 16 vCPUs (AMD EPYC, Intel Xeon).", "r²SCAN relaxation, with no result as it passed its time limit: 21,604 s on 16 vCPUs (Intel Xeon)."]}